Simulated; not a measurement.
{"formula": "CdSiN2", "space_group": "I-42d", "property": "surface energy and band edges", "of": {"face": "(1 0 1)", "termination": "half a plane of N, with Cd at 0.52 Å beneath it as cut"}, "method": {"name": "r²SCAN on a slab, with HSE06 for the band edges that are marked so", "program": "dft", "known_error": "In our tests on ten faces, ionisation energies were on average 0.4 eV off in HSE06 and 0.8 in r²SCAN, and up to 1.1 and 1.7 too low (MgO), and seven faces' affinities 0.3 and 0.4 eV off on average, and up to 0.9 and 1.2; the surface energy is untested."}, "notes": ["The band edges are the crystal's own, and leave out the face's states in the gap.", "The cut leaves half of one plane on each side, and a face that ends in a whole plane can have very different values.", "The cut breaks 13.2 Cd–N (2.28 Å) and 4.4 Si–N (1.75 Å) bonds per nm², for the two new faces together.", "The slab is bare and stoichiometric. A learned potential (PET-OMat) chose its cut and starting positions, from which r²SCAN relaxed it, with its middle held. A reconstruction may have been missed.", "The remaining notes are on the crystal's structure and ground state.", "The gap in r²SCAN is typically 20 to 30% too narrow, by our tests."], "caution": "Some of these results are doubtful; see the notes after them.", "values": {"surface_energy_J_per_m2": 2.03, "ionisation_energy_eV": 5.04, "electron_affinity_eV": 2.86, "ionisation_energy_hse06_eV": 5.42, "electron_affinity_hse06_eV": 2.41, "gap_at_face_eV": 1.59, "filled_surface_states_above_valence_top_eV": 0.34, "empty_surface_states_below_conduction_bottom_eV": 0.26, "tensile_surface_stress_averaged_over_directions_N_per_m": -0.1, "outer_atoms_move_out_from_slab_middle_A": {"N": 0.06}}, "structure": {"cell": {"a": 4.801, "c": 8.165}, "sites": [["Cd", "4a", 0, 0, 0], ["Si", "4b", 0, 0, 0.5], ["N", "8d", 0.3429, 0.25, 0.125]], "relaxed_in": "r²SCAN", "starting_structure": "a calculated one from the Alexandria database", "slab": {"atoms": 80, "thickness_A": 20.7, "surface_cell": {"a": 4.8, "b": 9.47, "gamma": 90.0}}}, "ground_state": {"method": "r²SCAN", "program": "dft", "energy_above_hull_meV_per_atom": 23, "magnetic_order": "none"}, "notes_on_the_results": {"notes": ["Relaxing moves Cd atoms by up to 3.0 Å, so the values are of a face that has rearranged, and may no longer end as it was cut.", "Another cut of this face, which the learned potential puts about as low or lower, wasn't calculated to the end or failed a check.", "The remaining notes are on the crystal's structure and ground state.", "Another structure of this formula, one from the Materials Project in space group Pna2_1, lies 6 meV per atom below the crystal."]}, "run_times": {"this_property": ["The learned potential PET-OMat, first guess at the structure, which DFT may not use (8 atoms): 15 s on 4 vCPUs (AMD EPYC).", "The learned potential PET-OMat, screening and relaxations of candidate slabs, 3 runs (at most 128 atoms): from 81 s (1 face) to 10 min (13 faces) on 16 vCPUs (AMD EPYC), summing to 14 min.", "r²SCAN relaxation in a fixed cell, 6 runs (cell with vacuum): from 35 s (48 atoms, 16 k-points, 5 steps) to 70 s (88 atoms, 8 k-points, 5 steps) on 16 vCPUs (AMD EPYC), summing to 4.9 min.", "r²SCAN single point, 9 runs: from 7 s (8 atoms, 128 k-points) to 1.9 min (8 atoms, 2,112 k-points) on 4 vCPUs (AMD EPYC), summing to 5.1 min.", "r²SCAN single point, 7 runs (cell with vacuum): from 20 s (48 atoms, 15 k-points) to 2.9 min (40 atoms, 132 k-points) on 16 vCPUs (AMD EPYC), summing to 6.4 min.", "r²SCAN single point with band energies, 3 runs (cell with vacuum): from 64 s (48 atoms, 16 k-points, bands at 38 k-points) to 2.0 min (80 atoms, 15 k-points, bands at 18 k-points) on 16 vCPUs (AMD EPYC), summing to 4.8 min.", "r²SCAN single point with band energies, 2 runs (8 atoms, bands at 1 k-point): 7 s (5×5×5 k-mesh) and 7 s (75 k-points) on 4 vCPUs (AMD EPYC).", "HSE06 single point with band energies (8 atoms, 5×5×5 k-mesh, bands at 2 k-points): 19 s on 16 vCPUs (AMD EPYC).", "HSE06 single point, 3 runs (cell with vacuum): from 3.4 min (32 atoms, 9 k-points) to 11 min (48 atoms, 6 k-points) on 16 vCPUs (AMD EPYC), summing to 21 min.", "Together these used 14 vCPU-hours.", "These runs were for 4 cuts of its faces together."]}}